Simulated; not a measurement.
{"formula": "Mn2PtI8", "space_group": "C2/m", "property": "magnetic ordering temperature, exchange couplings and magnons", "method": {"name": "r²SCAN+U+rVV10 (U = 1.7 eV on Mn) fit to collinear orders' energies, with a classical Monte Carlo", "program": "The DFT code and UppASD 6.0.2", "known_error": "On oxides and fluorides with a U it was mostly too low, and came within a quarter of the measured ordering temperature for 7 of 9 in our first test but only 1 of 11 in a second, where it gave 0.1 to 2 times the measured one, and it was far too high for a ferromagnetic iodide."}, "notes": ["These values belong to the calculated collinear order, which may well not be the real one, and another order would have others.", "The couplings are from the energies of collinear orders, with the relaxed crystal held. 19 runs were made, in cells of up to 22 atoms. The k-meshes have 12 to 30 points.", "The Curie–Weiss temperature is much rougher than an ordering temperature, and can have the wrong sign where couplings compete.", "A coupling's neighbours are the number of such pairs that an atom of its first site has, on average.", "With the same couplings, quantum spins S would have mean-field and Curie–Weiss temperatures (S + 1)/S times as large as these classical ones.", "With a U the couplings and magnons may still be too strong. Classical spins order too low, which can hide that in the temperature.", "The values leave out spin–orbit coupling.", "The remaining notes are on the crystal's structure and ground state.", "In our tests on five chlorides and bromides, the gap in r²SCAN with a U was up to 1.5 eV too narrow.", "With spin–orbit coupling a gap in r²SCAN+U+rVV10 is usually too narrow, so it needn't be nearer the real one than the gap without.", "r²SCAN+U+rVV10 can choose the wrong magnetic order, or give one to a crystal that really has none."], "caution": "Some of these results are doubtful; see the notes after them.", "values": {"neel_temperature_K": null, "mean_field_temperature_K": null, "curie_weiss_temperature_K": -18, "model_keeps_the_order": null, "magnon_bandwidth_meV": null, "mean_spins_with_what_they_induce_μB": {"Mn": 5.0}, "chief_couplings": [{"pair": "Mn–Mn", "distance_Å": 4.59, "neighbours": 1, "spins": "opposed", "J_meV": -0.66}, {"pair": "Mn–Mn", "distance_Å": 4.88, "neighbours": 2, "spins": "half opposed", "J_meV": -0.33}, {"pair": "Mn–Mn", "distance_Å": 7.1, "neighbours": 2, "spins": "parallel", "J_meV": -0.24}, {"pair": "Mn–Mn", "distance_Å": 7.76, "neighbours": 1, "spins": "opposed", "J_meV": -1.85}, {"pair": "Mn–Mn", "distance_Å": 8.01, "neighbours": 2, "spins": "opposed", "J_meV": -0.23}, {"pair": "Mn–Mn", "distance_Å": 8.31, "neighbours": 4, "spins": "half opposed", "J_meV": -0.14}]}, "structure": {"cell": {"a": 14.56, "b": 8.005, "c": 7.1, "beta": 92.24}, "sites": [["Mn", "4i", 0.1554, 0, 0.4563], ["Pt", "2a", 0, 0, 0], ["I", "4i", 0.1656, 0, 0.8419], ["I", "4i", 0.3328, 0, 0.3851], ["I", "8j", 0.0642, 0.2395, 0.2399]], "relaxed_in": "r²SCAN+U+rVV10 (U = 1.7 eV on Mn)", "starting_structure": "a calculated one from the Alexandria database"}, "ground_state": {"method": "r²SCAN+U+rVV10", "program": "dft", "energy_above_hull_meV_per_atom": 66, "magnetic_order": "antiferromagnetic"}, "notes_on_the_results": {"notes": ["They are fitted to E = −Σ J e·e over pairs of unit vectors, so a positive J favours parallel spins. There are 7 couplings, out to 8.3 Å, which take in those of longer bonds. Of the couplings, 1 is too small to tell from none, and taken as none. The fit misses the energies by 0.22 meV per spin, where those energies span 3.7 meV per spin. So large a misfit could hide weak couplings that matter, so the results are rough.", "All of one atom's couplings add up to: Mn +2.48 meV. In such a sum each counts as positive where it favours this order. In the model, parallel spins lie 3.6 meV per spin above this order, with the structure held.", "Cooled in UppASD, the model ends in a spiral or canted state, 0.04 meV per spin below this order. That gain is 3.5% of the cooled state's energy. In that state the Mn–Mn pairs at 4.59 Å that are opposed in this order have a mean cosine of +0.07, and the Mn–Mn pairs at 7.10 Å that are parallel in this order have a mean cosine of −0.31. The gain is under twice what the fit misses its own energies by, so it doesn't show which state is really lower.", "In a classical Monte Carlo (UppASD) the cooled state orders at 1.9 K, against 9.9 K in mean field. Since that state isn't the collinear order that was calculated, neither of its temperatures is given as a value.", "The remaining notes are on the crystal's structure and ground state.", "The ground state's band edges weren't searched for again with spin–orbit coupling, so its gap with that may be too wide."]}, "run_times": {"this_property": ["r²SCAN+U+rVV10 single point, 17 runs (22 atoms, spin-polarised): from 13 s (12 k-points) to 54 s (18 k-points) on 16 vCPUs, summing to 6.8 min.", "r²SCAN+U+rVV10 single point, 2 runs (11 atoms, 30 k-points, spin-polarised): 26 to 30 s each on 4 vCPUs (Intel Xeon).", "UppASD, classical Heisenberg Monte Carlo temperature scan with the model's ground state (4 spins and 24 couplings per cell, supercells of some thousands of spins): 17 s on 16 vCPUs (Intel Xeon).", "Together these used 2.0 vCPU-hours."]}}